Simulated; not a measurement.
{"fragment": "HfHCpCl", "formula": "HfC5H6Cl", "abbreviations": {"Cp": "cyclopentadienyl, C5H5"}, "face": "HfN(100)", "about": "Part of a network of reactions for the thermal atomic layer deposition of HfN on itself. The slab was cut from the crystal at rev-vdW-DF2's lattice (a = 4.529 Å), and is 6.9 Å thick, with its lowest 50% of atoms held and Hf and N outermost. In rev-vdW-DF2 it had the lowest surface energy of 6 endings with the film's own formula, of 6 low-index faces that aren't polar, each in its smallest cell. In rev-vdW-DF2's tests of this slab with Cl, CO and an adatom, a finer k-mesh than the energies' moved an energy of adsorption by up to 0.02 eV (1.1%), a wider cell (where the site was the same) by 0.01 eV (0.6%), and more held layers by 0.07 eV (3.0%), where the percentages are of those energies' mean size. Its low work function can bring the program's warning of density in the vacuum, but 7.5 Å more vacuum moved the energies of NH₃, NH₂ and Br by at most 0.001 eV (0.1% of their binding). Vibrations are taken on a rigid slab, so by the reduced mass the stretch of a bond to one of its N, other than H's, can be a quarter or more too low.", "method": "Plane-wave PAW DFT. rev-vdW-DF2 made the structures and vibrations, from starts that learned potentials proposed, and r²SCAN+rVV10, optB88-vdW and RPBE are single points on those structures. optB88-vdW is close kin to rev-vdW-DF2, so their agreement shows little, and RPBE has no dispersion, so it binds large fragments too weakly. A star marks what is adsorbed. Each fragment is alone in its cell on a clean face, where a film that grows is crowded and rough. Energies are electronic, with no zero-point energy unless they say so. The slab is Hf40N40, with its lowest 40 atoms held, in a cell of 1.03 nm² by 25 Å, with a dipole correction. Its k-mesh is 2×2 shifted for structures and 3×3 for energies, which are extrapolated from a Gaussian smearing of 0.2 eV. Each energy had a search for lower electronic states. rev-vdW-DF2's also tested for a magnet, and the other methods have spin only where it found one. Free molecules and solids were relaxed in rev-vdW-DF2 too, in cells and meshes of their own, and each method has one cutoff for them and the slab. Atoms count as bonded within 1.22 times the sum of their covalent radii plus 0.1 Å, and hollows of different stacking aren't told apart. Wavenumbers are with the slab held still, so by the reduced mass the stretch of a bond to one of its atoms is too low, by up to about half where that atom is much the lighter.", "search": "The learned potential PET-MAD relaxed 112 starts, which were made by docking it at random sites. It then tried 96 changes to the lowest. Another learned potential relaxed 144 more starts. DFT relaxed 3 of the proposed structures.", "known_errors": ["Against 9 binding energies of H, O and small molecules on Ru, Rh and Ir, derived from measurements, the mean absolute error was 0.33 eV (29% of the mean size) in rev-vdW-DF2, 0.49 (43%) in r²SCAN+rVV10, 0.33 (29%) in optB88-vdW and 0.29 (25%) in RPBE. In rev-vdW-DF2, all of them were too strong. RPBE's error is mostly that of NH₃ and two alkanes, which it binds too weakly or not at all. In rev-vdW-DF2, 7 differences between them of over 0.2 eV (0.61 on average) were 25% off, and 100% had the right sign. So rev-vdW-DF2 missed our pass mark (0.2 eV and 25%, with differences under 50% off and 85% right in sign). Trends between faces are barely tested. No measured case had a halogen, a precursor or a large ligand, or was on Mo or a compound.", "In all 26 whole reactions that were checked against tabulated enthalpies (of metal halides, carbonyls and RuO₄), all four methods put the way from the gaseous precursor to the film too far uphill, by a mean 1.6 to 1.9 eV a molecule (47% to 57% of the mean size). Their spread doesn't show this error, and how it's shared among the steps is unknown.", "A random 75 early fragments were searched again, about three times as hard and from another seed. In rev-vdW-DF2 that found a state over 0.1 eV lower (3% of a mean formation energy) in 6 of them, by at most 0.8 eV. The larger ones among them had had about 50 to 65 starts on PET-MAD, where later ones have 112."], "first_starts_that_became_something_else_on_PET-MAD": {"HfH2(cyclo[CCHCHCHCH])Cl*": 3}, "formation_energy_eV": {"reaction": "Hf(solid) + 5 CH4(g) + HCl(g) → HfHCpCl* + 7.5 H2(g)", "rev-vdW-DF2": 0.97, "r²SCAN+rVV10": 1.09, "optB88-vdW": 0.71, "RPBE": 2.97, "range": "2.26 eV, 157% of their mean size (0.38 eV without RPBE)", "signs": "agree"}, "in_rev-vdW-DF2": {"bonded": "Hf to 4 Hf and 1 N; C to 1 Hf; Cl to 1 Hf; H to 1 Hf", "bonds_to_the_slab_Å": {"Hf1–N(s)": [2.21], "Hf1–Hf(s)": [3.15, 3.16, 3.22, 3.22], "C10–Hf(s)": [2.81], "Cl12–Hf(s)": [2.63], "H13–Hf(s)": [2.01]}, "own_bonds_Å": {"Hf1–C2": 2.46, "Hf1–C4": 2.52, "C2–C4": 1.41, "Hf1–C6": 2.5, "C4–C6": 1.42, "Hf1–C8": 2.44, "C6–C8": 1.42, "Hf1–C10": 2.41, "C2–C10": 1.44, "C8–C10": 1.45, "Hf1–Cl12": 2.49, "Hf1–H13": 1.94}, "bader_charge_e": -0.43, "bader_charges_e": {"Hf1": 1.57, "C2": -0.14, "C4": -0.14, "C6": -0.15, "C8": -0.18, "C10": -0.3, "Cl12": -0.72}, "work_function_eV": {"clean": 2.87, "with_it": 3.03}, "d_band_centre_of_the_bonded_atoms_when_clean_eV": 1.44, "largest_move_of_a_slab_atom_Å": 0.11, "wavenumbers_cm-1": "52 65 78 81 94 96 132 178 263 274 278 303 554 586 595 721 766 778 800 825 855 869 959 983 1034 1047 1091 1116 1226 1311 1350 1397 1407 1447 2963 3123 3134 3146 3149", "structure_Å": "Hf1 0.00 0.00 2.16; C2 -1.55 -1.23 3.62; H3 -2.61 -0.99 3.59; C4 -0.60 -0.68 4.51; H5 -0.79 0.08 5.26; C6 0.67 -1.26 4.21; H7 1.61 -1.02 4.70; C8 0.51 -2.18 3.14; H9 1.26 -2.85 2.74; C10 -0.88 -2.16 2.75; H11 -1.39 -2.95 2.18; Cl12 1.12 2.18 2.59; H13 -1.71 0.89 1.92; Hf(s) -2.07 1.09 -0.05; Hf(s) -1.04 -1.99 -0.06; Hf(s) 2.06 -0.97 -0.04; Hf(s) 1.03 2.12 -0.04; N(s) -0.01 0.09 -0.05"}, "run_times": ["a search for a fragment's poses with the learned potential PET-MAD (93 atoms): 684 s on 16 vCPUs (Intel Xeon).", "relaxations with a learned potential, and not DFT (93 atoms): 18 s on one shared H100.", "rev-vdW-DF2 relaxation of a slab, 4 runs (80 to 93 atoms): 41 to 524 s each on 16 vCPUs (AMD EPYC, Intel Xeon).", "rev-vdW-DF2 single point on a slab, with a search for lower electronic states, 3 runs (80 to 93 atoms): 50 to 641 s each on 16 vCPUs (AMD EPYC, Intel Xeon).", "r²SCAN+rVV10 single point on a slab, with a search for lower electronic states, 2 runs (80 to 93 atoms): 185 to 332 s each on 16 vCPUs (AMD EPYC).", "optB88-vdW single point on a slab, with a search for lower electronic states, 2 runs (80 to 93 atoms): 68 to 270 s each on 16 vCPUs (AMD EPYC, Intel Xeon).", "RPBE single point on a slab, with a search for lower electronic states, 2 runs (80 to 93 atoms): 60 to 214 s each on 16 vCPUs (AMD EPYC, Intel Xeon).", "rev-vdW-DF2 force constants of an adsorbate by finite differences in the DFT code, 3 runs (93 atoms): 489 to 846 s each on 16 vCPUs (AMD EPYC)."]}